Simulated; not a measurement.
{"subject": "Diffusion of Te along the (10-11)[1-210] symmetric tilt boundary of Ru (hcp)", "series": ["Solutes and the host's own atoms diffusing along the (10-11)[1-210] symmetric tilt boundary of Ru (hcp), in which the moving element changes", "Diffusion of Te along grain boundaries of Ru (hcp), in which the boundary changes", "Diffusion of Te along the (10-11)[1-210] symmetric tilt boundary of metals, in which the host changes"], "method": "Plane-wave PAW r²SCAN, at a cutoff of 450 eV, with no spin–orbit coupling, zero-point energy, tunnelling or entropy. The periodic cell has 140 sites and one defect, 8.3 Å from its images. Its size is fixed, as are the atoms at its second boundary, 14.4 Å away. The perfect crystal's cell has 96 sites, and meshes that are about as dense. A learned potential proposed the defect's forms and the hops between them, some of several atoms at once, within about 4.5 Å of the boundary. An optimiser of ours then relaxed on r²SCAN's forces the forms that might be lowest, and the forms and saddles of the lowest routes, aiming at 0.03 eV/Å, on 6 k-points and with a Gaussian smearing of 0.25 eV. Those runs had no spin. It passed by those of the host's hops that the potential, corrected by the case's DFT results, put about 0.3 eV or more under their route's top. Hops in which atoms pass from site to site in a ring round the cell were left out. Each relaxed hop was traced from end to end, in steps that move no atom by more than about 1 Å, so a short one may have no points but its ends and its top. No frequencies were calculated. Each energy is a single point on 29 k-points, with a search for lower electronic states, extrapolated from a smearing of 0.15 eV. There the program solves a few k-points and interpolates to the rest, and the search's trials take a coarser mesh. The other methods are such single points on r²SCAN's deciding structures, on 29 k-points, scaled to their own volume of Ru: PBEsol (360 eV, lengths × 0.9954) and RPBE (360 eV, lengths × 1.0116). Lengths, charges and moments are r²SCAN's. A route is a chain of hops that carries Te on without end, at least partly along the named direction, and its migration barrier is its highest point over that defect's lowest form. A guest and its vacancy or extra atom travel together, within about half the cell's width, so routes on which they part are left out. Each activation energy counts from the lowest state in its own cell, so where the boundary binds the mover it can have a higher one than the crystal and still carry more. An activation energy adds the cost of forming that defect from the lowest state of Te in the same cell, with the host's atoms taken from or given to the perfect crystal.", "known_errors": "In random cases without a gap, a second search, twice as hard and on another potential, changed the easiest direction's value by 0.03 eV on average (2% of the mean value), and by over 0.1 eV in 4 of 32, and the other direction's by 0.02 eV on average (1% of the mean value), and by over 0.1 eV in 3 of 32. In tests, mostly of metals' grain boundaries, a new search in a cell of about twice the area changed the easiest direction's value by 0.15 eV on average (8% of the mean value), and by over 0.1 eV in 7 of 12, and the other direction's by 0.13 eV on average (6% of the mean value), and by over 0.1 eV in 3 of 11. One ordered boundary or interface at 0 K isn't a real one, which is more disordered and has many routes.", "lab_check": "This sort missed its lab check, of activation energies in metals. Differences between guests in one metal were off by 0.41 eV, or 148% of their measured size. Differences between metals' self-diffusion were off by 0.50 eV, or 54% of their measured size. Most guests' measurements are of the triple product, which includes segregation, and were compared with the route's top over the guest in the perfect crystal. The median of three of our higher-energy boundaries stood for a polycrystal. Each was taken in its easiest direction, though a real polycrystal needs the harder ones too.", "clean_boundary": {"method": "r²SCAN", "crystal": "hcp", "disorientation_deg": 57.59, "energy_J_m2": 0.591, "excess_volume_A": 0.06, "work_of_separation_J_m2": 5.73, "roomiest_hole_radius_A": 1.89, "roomiest_hole_radius_in_the_bulk_A": 1.89, "repeat_in_coincidence_cells": 1, "found_by": "A search of 1,969 trials on interatomic potentials, ranked by the learned PET-MAD, varied the grains' slide, the boundary's number of atoms and its repeat, at the crystal's composition. r²SCAN relaxed the lowest candidates, and this is the lowest of those that ended soundly, or the simplest that ties with it."}, "in_the_perfect_crystal": [{"defect": "Te on a site", "searched": {"PET-MAD": {"starts": 5, "forms": 1}, "r²SCAN": {"forms": 1}}, "forms": [{"form": "A", "Te": {"neighbours_A": {"Ru": [2.71, 2.71, 2.71, 2.71, 2.71, 2.71, 2.77, 2.77, 2.77, 2.77, 2.77, 2.77]}, "next_atom_beyond_those_A": 3.79, "Voronoi_volume_A3": 14.5, "from_the_nearest_Ru_site_A": 0.0, "Bader_charge_e": 0.18}, "over_the_lowest_form_eV": {"r²SCAN": 0.0}}], "lowest_form_over_the_lowest_state_of_Te_here_eV": {"r²SCAN": 0.0, "PBEsol": 0.0, "RPBE": 0.0}}, {"defect": "Te in place of Ru, with one Ru vacancy", "searched": {"PET-MAD": {"starts": 40, "forms": 13, "paths": 34}, "r²SCAN": {"forms": 1, "paths": 2, "further_tops_looked_at": 3}}, "forms": [{"form": "A", "Te": {"neighbours_A": {"Ru": [2.64, 2.64, 2.67, 2.68, 2.77, 2.77, 2.78, 2.82, 2.82, 2.85, 2.85]}, "next_atom_beyond_those_A": 3.68, "Voronoi_volume_A3": 16.1, "from_the_nearest_Ru_site_A": 0.18, "Bader_charge_e": 0.15}, "emptiest_Ru_site_before_it_was_emptied": {"neighbours_A": {"Ru": [2.64, 2.64, 2.64, 2.64, 2.64, 2.64, 2.7, 2.7, 2.7, 2.7, 2.7, 2.7]}, "next_atom_beyond_those_A": 3.78, "Voronoi_volume_A3": 13.5}, "nearest_atom_to_that_site_now_A": 2.46, "Te_to_that_A": 2.46, "over_the_lowest_form_eV": {"r²SCAN": 0.0}}], "lowest_form_over_the_lowest_state_of_Te_here_eV": {"r²SCAN": 2.01, "PBEsol": 2.23, "RPBE": 1.89}, "main_hops": [{"hop": 1, "between_forms": ["A", "A"], "atoms_that_move_A": [["Te", 2.29]], "Te_at_the_top": {"neighbours_A": {"Ru": [2.48, 2.48, 2.48, 2.48]}, "next_atom_beyond_those_A": 3.02, "Voronoi_volume_A3": 17.9, "Bader_charge_e": 0.28}, "top_over_its_two_ends_eV": {"r²SCAN": [0.81, 0.81]}, "top_over_the_lowest_form_eV": {"r²SCAN": 0.81}}, {"hop": 2, "between_forms": ["A", "A"], "atoms_that_move_A": [["Ru", 2.79]], "Ru_at_the_top": {"neighbours_A": {"Ru": [2.39, 2.45, 2.62, 2.78, 2.78, 2.87, 2.87], "Te": [2.49]}, "next_atom_beyond_those_A": 3.47, "Voronoi_volume_A3": 17.1, "Bader_charge_e": 0.01}, "top_over_its_two_ends_eV": {"r²SCAN": [2.52, 2.52]}, "top_over_the_lowest_form_eV": {"r²SCAN": 2.52}}], "lowest_route_in_any_direction": {"hops_in_a_repeat": 5, "repeat_A": 2.7, "highest_hop": 2, "migration_barrier_eV": {"r²SCAN": 2.52, "PBEsol": 2.6, "RPBE": 2.32}}}, {"defect": "Te as an interstitial, or on a site beside an interstitial Ru atom", "not_calculated": "The learned potential put this defect's forms, and any routes that it found, over 1 eV above another's."}], "at_the_boundary": [{"defect": "Te on a site", "searched": {"PET-MAD": {"starts": 22, "forms": 6}, "r²SCAN": {"forms": 3}}, "forms": [{"form": "A", "Te": {"height_A": 0.0, "neighbours_A": {"Ru": [2.6, 2.6, 2.68, 2.68, 2.68, 2.68, 2.68, 2.7, 2.7, 2.75, 2.75]}, "next_atom_beyond_those_A": 3.73, "Voronoi_volume_A3": 14.0, "from_the_nearest_Ru_site_A": 0.05, "Bader_charge_e": 0.17}, "over_the_lowest_form_eV": {"r²SCAN": 0.0}}], "lowest_form_over_the_lowest_state_of_Te_here_eV": {"r²SCAN": 0.0, "PBEsol": 0.0, "RPBE": 0.0}}, {"defect": "Te in place of Ru, with one Ru vacancy", "searched": {"PET-MAD": {"starts": 134, "forms": 108, "paths": 333}, "r²SCAN": {"forms": 16, "paths": 14, "further_tops_looked_at": 9}}, "forms": [{"form": "A", "Te": {"height_A": 1.93, "neighbours_A": {"Ru": [2.67, 2.67, 2.72, 2.75, 2.75, 2.77, 2.77, 2.91, 2.91, 2.97, 2.97]}, "next_atom_beyond_those_A": 3.48, "Voronoi_volume_A3": 16.8, "from_the_nearest_Ru_site_A": 0.36, "Bader_charge_e": 0.11}, "emptiest_Ru_site_before_it_was_emptied": {"height_A": 0.0, "neighbours_A": {"Ru": [2.53, 2.53, 2.61, 2.61, 2.61, 2.61, 2.62, 2.62, 2.62, 2.7, 2.7]}, "next_atom_beyond_those_A": 3.7, "Voronoi_volume_A3": 13.0}, "nearest_atom_to_that_site_now_A": 2.18, "Te_to_that_A": 2.18, "over_the_lowest_form_eV": {"r²SCAN": 0.0}}, {"form": "B", "Te": {"height_A": 0.0, "neighbours_A": {"Ru": [2.58, 2.58, 2.6, 2.6, 2.65, 2.68, 2.77, 2.77, 2.79, 2.91]}, "next_atom_beyond_those_A": 3.53, "Voronoi_volume_A3": 15.4, "from_the_nearest_Ru_site_A": 0.19, "Bader_charge_e": 0.14}, "emptiest_Ru_site_before_it_was_emptied": {"height_A": 0.0, "neighbours_A": {"Ru": [2.53, 2.53, 2.61, 2.61, 2.61, 2.61, 2.62, 2.62, 2.62, 2.7, 2.7]}, "next_atom_beyond_those_A": 3.7, "Voronoi_volume_A3": 13.0}, "nearest_atom_to_that_site_now_A": 2.44, "Te_to_that_A": 2.52, "over_the_lowest_form_eV": {"r²SCAN": 0.06}}, {"form": "C", "Te": {"height_A": 2.33, "neighbours_A": {"Ru": [2.54, 2.63, 2.64, 2.64, 2.71, 2.76, 2.78, 2.89, 2.92, 3.05, 3.14]}, "next_atom_beyond_those_A": 3.56, "Voronoi_volume_A3": 16.4, "from_the_nearest_Ru_site_A": 0.16, "Bader_charge_e": 0.16}, "emptiest_Ru_site_before_it_was_emptied": {"height_A": 2.28, "neighbours_A": {"Ru": [2.53, 2.61, 2.63, 2.63, 2.68, 2.68, 2.68, 2.68, 2.7, 2.7, 2.89, 2.89]}, "next_atom_beyond_those_A": 3.7, "Voronoi_volume_A3": 13.7}, "nearest_atom_to_that_site_now_A": 2.43, "Te_to_that_A": 2.56, "over_the_lowest_form_eV": {"r²SCAN": 0.42}}, {"form": "D", "Te": {"height_A": 2.28, "neighbours_A": {"Ru": [2.54, 2.65, 2.66, 2.69, 2.72, 2.76, 2.76, 2.78, 2.79, 2.8, 3.01, 3.03]}, "next_atom_beyond_those_A": 3.7, "Voronoi_volume_A3": 14.8, "from_the_nearest_Ru_site_A": 0.03, "Bader_charge_e": 0.16}, "emptiest_Ru_site_before_it_was_emptied": {"height_A": 0.0, "neighbours_A": {"Ru": [2.53, 2.53, 2.61, 2.61, 2.61, 2.61, 2.62, 2.62, 2.62, 2.7, 2.7]}, "next_atom_beyond_those_A": 3.7, "Voronoi_volume_A3": 13.0}, "nearest_atom_to_that_site_now_A": 2.37, "Te_to_that_A": 3.68, "over_the_lowest_form_eV": {"r²SCAN": 0.68}}, {"form": "E", "Te": {"height_A": 1.9, "neighbours_A": {"Ru": [2.61, 2.65, 2.69, 2.72, 2.73, 2.74, 2.76, 2.79, 2.81, 2.81, 2.82, 2.85]}, "next_atom_beyond_those_A": 3.68, "Voronoi_volume_A3": 14.7, "from_the_nearest_Ru_site_A": 0.1, "Bader_charge_e": 0.16}, "emptiest_Ru_site_before_it_was_emptied": {"height_A": 0.0, "neighbours_A": {"Ru": [2.53, 2.53, 2.61, 2.61, 2.61, 2.61, 2.62, 2.62, 2.62, 2.7, 2.7]}, "next_atom_beyond_those_A": 3.7, "Voronoi_volume_A3": 13.0}, "nearest_atom_to_that_site_now_A": 2.42, "Te_to_that_A": 4.66, "over_the_lowest_form_eV": {"r²SCAN": 0.85}}, {"form": "F", "Te": {"height_A": 0.25, "neighbours_A": {"Ru": [2.62, 2.68, 2.69, 2.71, 2.71, 2.74, 2.85, 2.88, 2.88, 2.95, 3.15, 3.21]}, "next_atom_beyond_those_A": 3.57, "Voronoi_volume_A3": 16.6, "from_the_nearest_Ru_site_A": 0.27, "Bader_charge_e": 0.13}, "emptiest_Ru_site_before_it_was_emptied": {"height_A": 1.88, "neighbours_A": {"Ru": [2.61, 2.61, 2.61, 2.67, 2.68, 2.68, 2.7, 2.7, 2.72, 2.72, 2.72, 2.72]}, "next_atom_beyond_those_A": 3.76, "Voronoi_volume_A3": 13.6}, "nearest_atom_to_that_site_now_A": 2.48, "Te_to_that_A": 2.48, "over_the_lowest_form_eV": {"r²SCAN": 0.86}}, {"form": "G", "Te": {"height_A": 1.8, "neighbours_A": {"Ru": [2.57, 2.64, 2.68, 2.69, 2.75, 2.75, 2.79, 2.85, 2.85, 2.88, 2.93]}, "next_atom_beyond_those_A": 3.59, "Voronoi_volume_A3": 16.3, "from_the_nearest_Ru_site_A": 0.24, "Bader_charge_e": 0.14}, "emptiest_Ru_site_before_it_was_emptied": {"height_A": 0.0, "neighbours_A": {"Ru": [2.62, 2.62, 2.62, 2.7, 2.7, 2.72, 2.72, 2.72, 2.72, 2.89, 2.89, 2.89, 2.89]}, "next_atom_beyond_those_A": 3.77, "Voronoi_volume_A3": 14.1}, "nearest_atom_to_that_site_now_A": 2.52, "Te_to_that_A": 2.52, "over_the_lowest_form_eV": {"r²SCAN": 1.08}}], "lowest_form_over_the_lowest_state_of_Te_here_eV": {"r²SCAN": 1.37, "PBEsol": 1.52, "RPBE": 1.29}, "main_hops": [{"hop": 1, "between_forms": ["C", "C"], "atoms_that_move_A": [["Te", 2.41]], "Te_at_the_top": {"height_A": 2.09, "neighbours_A": {"Ru": [2.53, 2.54, 2.62, 2.62, 2.66, 2.67]}, "next_atom_beyond_those_A": 2.94, "Voronoi_volume_A3": 17.4, "Bader_charge_e": 0.16}, "top_over_its_two_ends_eV": {"r²SCAN": [0.25, 0.25]}, "top_over_the_lowest_form_eV": {"r²SCAN": 0.68}}, {"hop": 2, "between_forms": ["F", "G"], "atoms_that_move_A": [["Te", 2.27]], "Te_at_the_top": {"height_A": 1.09, "neighbours_A": {"Ru": [2.46, 2.49, 2.51, 2.54]}, "next_atom_beyond_those_A": 2.88, "Voronoi_volume_A3": 18.3, "Bader_charge_e": 0.25}, "top_over_its_two_ends_eV": {"r²SCAN": [0.72, 0.5]}, "top_over_the_lowest_form_eV": {"r²SCAN": 1.58}}, {"hop": 3, "between_forms": ["A", "D"], "atoms_that_move_A": [["Ru", 2.66]], "Ru_at_the_top": {"height_A": 0.02, "neighbours_A": {"Ru": [2.37, 2.41, 2.46, 2.74, 2.77, 2.78, 2.8, 2.83], "Te": [2.76]}, "next_atom_beyond_those_A": 3.45, "Voronoi_volume_A3": 15.7, "Bader_charge_e": 0.04}, "top_over_its_two_ends_eV": {"r²SCAN": [2.02, 1.33]}, "top_over_the_lowest_form_eV": {"r²SCAN": 2.02}}, {"hop": 4, "between_forms": ["C", "D"], "atoms_that_move_A": [["Ru", 2.28]], "Ru_at_the_top": {"height_A": 1.03, "neighbours_A": {"Ru": [2.47, 2.49, 2.62, 2.63, 2.73, 2.82, 2.96, 3.0], "Te": [3.09]}, "next_atom_beyond_those_A": 3.24, "Voronoi_volume_A3": 17.1, "Bader_charge_e": 0.06, "moment_muB": 0.83}, "top_over_its_two_ends_eV": {"r²SCAN": [1.63, 1.37]}, "top_over_the_lowest_form_eV": {"r²SCAN": 2.06}}, {"hop": 5, "between_forms": ["E", "one that isn't listed"], "atoms_that_move_A": [["Ru", 2.32]], "Ru_at_the_top": {"height_A": 0.97, "neighbours_A": {"Ru": [2.49, 2.52, 2.52, 2.53]}, "next_atom_beyond_those_A": 2.83, "Voronoi_volume_A3": 16.8, "Bader_charge_e": 0.05, "moment_muB": 0.72}, "top_over_the_lowest_form_eV": {"r²SCAN": 2.66}}, {"hop": 6, "between_forms": ["G", "E"], "atoms_that_move_A": [["Ru", 2.4]], "Ru_at_the_top": {"height_A": 0.01, "neighbours_A": {"Ru": [2.37, 2.46, 2.47, 2.51]}, "next_atom_beyond_those_A": 2.88, "Voronoi_volume_A3": 17.3, "Bader_charge_e": 0.07}, "top_over_its_two_ends_eV": {"r²SCAN": [1.67, 1.91]}, "top_over_the_lowest_form_eV": {"r²SCAN": 2.76}}], "lowest_route_along_[1-210]": {"hops_in_a_repeat": 5, "repeat_A": {"[1-210]": 2.7, "[10-1-2]": 0.0}, "highest_hop": 4, "migration_barrier_eV": {"r²SCAN": 2.06, "PBEsol": 2.14, "RPBE": 1.9}}, "lowest_route_along_[10-1-2]": {"hops_in_a_repeat": 12, "repeat_A": {"[1-210]": 1.35, "[10-1-2]": 4.86}, "highest_hop": 6, "migration_barrier_eV": {"r²SCAN": 2.76, "PBEsol": 2.87, "RPBE": 2.55}}}, {"defect": "Te as an interstitial, or on a site beside an interstitial Ru atom", "not_calculated": "The learned potential put this defect's forms, and any routes that it found, over 1 eV above another's."}], "result": {"in the perfect crystal": {"carried_in_r²SCAN_by": "Te in place of Ru, with one Ru vacancy", "activation_energy_eV": {"r²SCAN": 4.53, "PBEsol": 4.83, "RPBE": 4.21}}, "along [1-210]": {"carried_in_r²SCAN_by": "Te in place of Ru, with one Ru vacancy", "activation_energy_eV": {"r²SCAN": 3.42, "PBEsol": 3.66, "RPBE": 3.19}}, "along [10-1-2]": {"carried_in_r²SCAN_by": "Te in place of Ru, with one Ru vacancy", "activation_energy_eV": {"r²SCAN": 4.12, "PBEsol": 4.39, "RPBE": 3.84}}, "segregation_energy_eV_negative_if_bound": {"r²SCAN": -0.41, "PBEsol": -0.43, "RPBE": -0.39}, "easiest_top_over_the_lowest_state_in_the_perfect_crystal_eV": {"r²SCAN": 3.01, "PBEsol": 3.23, "RPBE": 2.8}, "easiest_direction_less_the_perfect_crystal_eV": {"r²SCAN": -1.11, "PBEsol": -1.17, "RPBE": -1.03}, "agreement": "The methods agree on the sign. In r²SCAN, PBEsol and RPBE the activation energy is lower along the boundary. They span 0.14 eV, or 12% of the largest.", "with_the_segregation_energy_counted": {"about": "That difference plus the segregation energy is the change in the activation energy of the flux of Te, while it's dilute and in equilibrium with the perfect crystal. A strongly bound one soon fills its sites, and then gains less.", "easiest_direction_less_the_perfect_crystal_eV": {"r²SCAN": -1.52, "PBEsol": -1.59, "RPBE": -1.42}, "agreement": "The methods agree on the sign. In r²SCAN, PBEsol and RPBE that flux has a lower activation energy along the boundary. They span 0.17 eV, or 11% of the largest."}, "log10_rates": {"about": "The common logarithm of (kT/h) exp(−E/kT), per second, with that activation energy as E. The prefactor is assumed, and entropies and correlation are left out, so it may be off by a few powers of ten.", "at_100_C": {"easiest direction": {"r²SCAN": -33.3, "PBEsol": -36.5, "RPBE": -30.2, "spread": 6.3}, "perfect crystal": {"r²SCAN": -48.3, "PBEsol": -52.3, "RPBE": -44.0, "spread": 8.3}}, "at_400_C": {"easiest direction": {"r²SCAN": -12.5, "PBEsol": -14.3, "RPBE": -10.7, "spread": 3.6}, "perfect crystal": {"r²SCAN": -20.8, "PBEsol": -23.0, "RPBE": -18.4, "spread": 4.6}}}}, "structures": {"of": "Te in place of Ru, with one Ru vacancy, at the boundary, relaxed in r²SCAN", "cell_A": [[6.7603, -4.8633, 0.0], [6.7603, 4.8633, 0.0], [0.0, 0.0, 28.8611]], "boundary_at_z_A": 14.43, "symbols": "Ru Ru Ru Ru Ru Ru Ru Ru Ru Ru Ru Ru Ru Ru Ru Ru Ru Ru Ru Ru Ru Ru Ru Ru Ru Ru Ru Ru Ru Ru Ru Ru Ru Ru Ru Ru Ru Ru Ru Ru Ru Ru Ru Ru Ru Ru Ru Ru Ru Ru Ru Ru Ru Ru Ru Ru Ru Ru Ru Ru Ru Ru Ru Ru Ru Ru Ru Ru Ru Ru Ru Ru Ru Ru Ru Ru Ru Ru Ru Ru Ru Ru Ru Ru Ru Ru Ru Ru Ru Ru Ru Ru Ru Ru Ru Ru Ru Ru Ru Ru Ru Ru Ru Ru Ru Ru Ru Ru Ru Ru Ru Ru Ru Ru Ru Ru Ru Ru Ru Ru Ru Ru Ru Ru Ru Ru Ru Ru Ru Ru Ru Ru Ru Ru Ru Ru Ru Ru Te", "lowest_form_A": [[2.03, 2.2, 0.0], [0.68, 4.43, 0.0], [0.68, 0.77, 1.88], [0.68, 0.77, 26.98], [4.73, 2.2, 0.0], [3.38, 4.43, 0.0], [3.38, 0.77, 1.88], [3.38, 0.77, 26.98], [7.44, 2.2, 0.0], [6.08, 4.43, 0.0], [6.08, 0.77, 1.88], [6.08, 0.77, 26.98], [10.14, 2.2, 0.0], [8.79, 4.43, 0.0], [8.79, 0.77, 1.88], [8.79, 0.77, 26.98], [12.84, 2.2, 0.0], [11.49, 4.43, 0.0], [11.49, 0.77, 1.88], [11.49, 0.77, 26.98], [0.68, 3.34, 2.28], [2.03, 1.85, 3.98], [-0.68, 4.47, 4.3], [0.67, 2.98, 6.02], [2.03, 0.74, 6.36], [-0.68, 4.11, 8.07], [0.67, 1.87, 8.42], [2.03, 0.36, 10.09], [-0.68, 3.01, 10.45], [0.67, 4.16, 12.55], [-0.68, 2.67, 14.55], [0.67, 4.08, 16.31], [0.67, 1.5, 16.63], [-0.67, 2.99, 18.4], [2.02, 0.38, 18.73], [0.67, 1.86, 20.44], [-0.68, 4.11, 20.79], [2.03, 0.74, 22.5], [0.68, 2.99, 22.84], [-0.68, 4.47, 24.56], [2.03, 1.86, 24.88], [0.68, 3.34, 26.58], [3.38, 3.35, 2.28], [4.73, 1.85, 3.98], [2.03, 4.47, 4.3], [3.38, 2.99, 6.02], [4.73, 0.74, 6.37], [2.03, 4.11, 8.07], [3.38, 1.88, 8.41], [4.72, 0.39, 10.14], [2.02, 3.01, 10.45], [3.42, 1.5, 12.18], [3.37, 4.08, 12.54], [2.02, 2.67, 14.55], [3.37, 0.4, 14.45], [3.38, 4.09, 16.33], [3.36, 1.5, 16.71], [2.02, 2.99, 18.4], [4.74, 0.38, 18.73], [3.38, 1.87, 20.44], [2.03, 4.11, 20.79], [4.73, 0.74, 22.49], [3.38, 2.98, 22.84], [2.03, 4.47, 24.56], [4.73, 1.86, 24.88], [3.38, 3.34, 26.58], [6.08, 3.34, 2.28], [7.44, 1.86, 3.98], [4.73, 4.47, 4.3], [6.08, 2.99, 6.02], [7.43, 0.74, 6.37], [4.74, 4.12, 8.1], [6.08, 1.86, 8.42], [7.43, 0.36, 10.14], [4.75, 3.0, 10.48], [6.07, 1.48, 12.16], [6.05, 4.02, 12.57], [4.73, 2.66, 14.46], [6.05, 0.43, 14.44], [6.09, 4.1, 16.31], [6.08, 1.52, 16.72], [4.74, 3.01, 18.38], [7.43, 0.38, 18.73], [6.08, 1.87, 20.45], [4.73, 4.11, 20.78], [7.44, 0.74, 22.49], [6.08, 2.99, 22.84], [4.73, 4.47, 24.56], [7.44, 1.86, 24.88], [6.08, 3.34, 26.58], [8.79, 3.34, 2.28], [10.14, 1.86, 3.98], [7.44, 4.47, 4.3], [8.79, 2.99, 6.02], [10.14, 0.74, 6.37], [7.43, 4.1, 8.07], [8.78, 1.86, 8.42], [10.15, 0.39, 10.14], [7.43, 2.99, 10.47], [8.8, 1.48, 12.16], [8.82, 4.02, 12.58], [7.43, 2.66, 14.43], [8.81, 0.43, 14.44], [8.77, 4.1, 16.31], [8.79, 1.52, 16.72], [7.43, 2.99, 18.41], [10.13, 0.38, 18.73], [8.78, 1.87, 20.45], [7.43, 4.11, 20.8], [10.14, 0.74, 22.49], [8.79, 2.99, 22.84], [7.44, 4.47, 24.56], [10.14, 1.86, 24.88], [8.79, 3.34, 26.58], [11.49, 3.35, 2.28], [12.84, 1.85, 3.97], [10.14, 4.47, 4.3], [11.49, 2.99, 6.02], [12.84, 0.74, 6.36], [10.13, 4.12, 8.1], [11.49, 1.88, 8.41], [12.84, 0.36, 10.09], [10.12, 3.0, 10.48], [11.45, 1.5, 12.18], [11.5, 4.08, 12.54], [10.14, 2.66, 14.46], [11.5, 0.4, 14.45], [11.49, 4.09, 16.33], [11.5, 1.5, 16.71], [10.12, 3.01, 18.38], [12.85, 0.38, 18.73], [11.49, 1.87, 20.44], [10.14, 4.11, 20.78], [12.84, 0.74, 22.5], [11.49, 2.99, 22.84], [10.14, 4.47, 24.56], [12.84, 1.86, 24.88], [11.49, 3.34, 26.58], [0.67, 1.44, 12.5]], "top_of_the_easiest_route_A": [[2.03, 2.2, 0.0], [0.68, 4.43, 0.0], [0.68, 0.77, 1.88], [0.68, 0.77, 26.98], [4.73, 2.2, 0.0], [3.38, 4.43, 0.0], [3.38, 0.77, 1.88], [3.38, 0.77, 26.98], [7.44, 2.2, 0.0], [6.08, 4.43, 0.0], [6.08, 0.77, 1.88], [6.08, 0.77, 26.98], [10.14, 2.2, 0.0], [8.79, 4.43, 0.0], [8.79, 0.77, 1.88], [8.79, 0.77, 26.98], [12.84, 2.2, 0.0], [11.49, 4.43, 0.0], [11.49, 0.77, 1.88], [11.49, 0.77, 26.98], [0.67, 3.34, 2.28], [2.02, 1.84, 3.97], [-0.68, 4.46, 4.3], [0.67, 2.96, 6.02], [2.02, 0.73, 6.36], [-0.7, 4.1, 8.07], [0.66, 1.84, 8.41], [2.04, 0.3, 10.08], [-0.73, 2.98, 10.43], [0.67, 4.09, 12.58], [-0.69, 2.73, 14.59], [0.76, 0.46, 14.4], [0.66, 4.18, 16.36], [0.7, 1.55, 16.7], [-0.68, 3.05, 18.39], [2.04, 0.42, 18.74], [0.68, 1.9, 20.45], [-0.67, 4.14, 20.79], [2.03, 0.77, 22.5], [0.68, 3.01, 22.85], [-0.67, 4.49, 24.57], [2.03, 1.87, 24.89], [0.68, 3.35, 26.58], [3.38, 3.34, 2.28], [4.73, 1.84, 3.97], [2.02, 4.46, 4.3], [3.38, 2.96, 6.01], [4.73, 0.73, 6.35], [2.02, 4.09, 8.04], [3.37, 1.84, 8.41], [4.71, 0.35, 10.12], [2.08, 3.01, 10.39], [3.37, 3.87, 12.61], [2.05, 2.8, 14.64], [3.53, 1.02, 13.4], [3.39, 4.16, 16.36], [3.38, 1.53, 16.6], [2.05, 3.02, 18.4], [4.73, 0.42, 18.74], [3.39, 1.9, 20.44], [2.03, 4.14, 20.8], [4.74, 0.77, 22.5], [3.38, 3.01, 22.84], [2.03, 4.49, 24.57], [4.74, 1.87, 24.89], [3.38, 3.35, 26.58], [6.08, 3.34, 2.28], [7.43, 1.84, 3.98], [4.73, 4.46, 4.3], [6.08, 2.97, 6.01], [7.42, 0.72, 6.37], [4.73, 4.09, 8.08], [6.08, 1.84, 8.41], [7.42, 0.34, 10.15], [4.7, 2.94, 10.48], [6.02, 1.44, 12.14], [6.04, 3.97, 12.58], [4.75, 2.8, 14.6], [6.0, 0.44, 14.42], [6.13, 4.18, 16.35], [6.08, 1.56, 16.72], [4.73, 3.02, 18.39], [7.45, 0.42, 18.74], [6.09, 1.9, 20.45], [4.74, 4.14, 20.79], [7.44, 0.76, 22.5], [6.09, 3.01, 22.85], [4.74, 4.49, 24.57], [7.44, 1.87, 24.89], [6.08, 3.35, 26.58], [8.79, 3.34, 2.28], [10.14, 1.84, 3.98], [7.43, 4.46, 4.3], [8.78, 2.96, 6.01], [10.13, 0.71, 6.36], [7.44, 4.07, 8.09], [8.78, 1.83, 8.42], [10.15, 0.33, 10.15], [7.43, 2.94, 10.49], [8.8, 1.41, 12.13], [8.8, 3.9, 12.55], [7.43, 2.69, 14.45], [8.79, 0.47, 14.44], [8.8, 4.14, 16.34], [8.8, 1.56, 16.73], [7.46, 3.06, 18.39], [10.14, 0.42, 18.75], [8.8, 1.9, 20.46], [7.44, 4.14, 20.79], [10.14, 0.76, 22.5], [8.79, 3.01, 22.85], [7.44, 4.49, 24.57], [10.14, 1.87, 24.88], [8.79, 3.35, 26.59], [11.49, 3.34, 2.28], [12.84, 1.84, 3.97], [10.14, 4.46, 4.3], [11.49, 2.97, 6.01], [12.84, 0.72, 6.36], [10.13, 4.08, 8.06], [11.49, 1.84, 8.4], [12.81, 0.29, 10.09], [10.13, 2.96, 10.45], [11.42, 1.4, 12.14], [11.55, 3.91, 12.54], [10.15, 2.72, 14.45], [11.51, 0.46, 14.43], [11.48, 4.13, 16.34], [11.5, 1.55, 16.72], [10.15, 3.03, 18.42], [12.85, 0.42, 18.74], [11.5, 1.9, 20.46], [10.14, 4.15, 20.8], [12.85, 0.77, 22.5], [11.5, 3.01, 22.85], [10.14, 4.49, 24.57], [12.85, 1.87, 24.89], [11.49, 3.35, 26.58], [0.78, 1.49, 12.09]]}, "run_times": ["search for forms and paths on the learned potential PET-MAD, 13 runs (95 to 140 atoms): 2 to 3,643 s each on 8 vCPUs (AMD EPYC, Intel Xeon).", "search for forms and paths on the learned potential PET-MAD, 2 runs (139 to 141 atoms): 1,057 to 5,558 s each on 16 vCPUs (AMD EPYC).", "force constants on the learned potential PET-MAD, from which DFT's optimiser starts, 12 runs (139 to 140 atoms): 48 to 182 s each on 8 vCPUs (AMD EPYC, Intel Xeon).", "r²SCAN relaxations of forms, paths and saddles in the DFT code, 13 runs (139 to 140 atoms): 20 to 112 s each on one H100.", "r²SCAN single point, with a search for lower electronic states, in the DFT code, 14 runs (139 to 140 atoms): 46 to 78 s each on one H100.", "PBEsol stresses of the perfect crystal, for its lattice, in the DFT code (2 atoms): 13 s on 16 vCPUs (AMD EPYC).", "PBEsol single point, with a search for lower electronic states, in the DFT code, 5 runs (139 to 140 atoms): 23 to 29 s each on one H100.", "RPBE stresses of the perfect crystal, for its lattice, in the DFT code (2 atoms): 13 s on 16 vCPUs (AMD EPYC).", "RPBE single point, with a search for lower electronic states, in the DFT code, 5 runs (139 to 140 atoms): 25 to 29 s each on one H100.", "r²SCAN single point, with a search for lower electronic states, in the DFT code (140 atoms): 725 s on 16 vCPUs (AMD EPYC).", "PBEsol single point, with a search for lower electronic states, in the DFT code (140 atoms): 348 s on 16 vCPUs (AMD EPYC).", "RPBE single point, with a search for lower electronic states, in the DFT code (140 atoms): 343 s on 16 vCPUs (AMD EPYC).", "r²SCAN relaxations of forms, paths and saddles in the DFT code, 5 runs (95 to 96 atoms): 230 to 765 s each on 8 vCPUs (AMD EPYC 9755).", "r²SCAN single point, with a search for lower electronic states, in the DFT code, 5 runs (95 to 96 atoms): 676 to 1,327 s each on 8 vCPUs (AMD EPYC, AMD EPYC 9755).", "PBEsol single point, with a search for lower electronic states, in the DFT code, 4 runs (95 to 96 atoms): 238 to 569 s each on 8 vCPUs (AMD EPYC, AMD EPYC 9755).", "RPBE single point, with a search for lower electronic states, in the DFT code, 4 runs (95 to 96 atoms): 251 to 664 s each on 8 vCPUs (AMD EPYC, AMD EPYC 9755)."]}